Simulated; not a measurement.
{"material": "HfO2 with Ce on 12.5% of the cation sites, with the dopants filling adjacent cation planes in turn, normal to the polar phase's c axis, stress-free", "wanted": "its permittivity, stiffness and piezoelectric constants", "series": ["HfO2 with 4 Ce on cation sites, in a cell of 32 formula units, stress-free: the dopants' arrangement changes", "HfO2 with 4 X on cation sites, in a cell of 32 formula units, with the dopants filling adjacent cation planes in turn, normal to the polar phase's c axis, stress-free: the element X changes", "HfO2 with n Ce on cation sites, in a cell of 32 formula units, with the dopants filling adjacent cation planes in turn, normal to the polar phase's c axis, stress-free: the number n changes"], "method": "Plane-wave PAW DFT in our DFT code, at 0 K, in a neutral periodic cell of 32 formula units, Hf28Ce4O64, with a smooth cutoff centred at 570 eV (510 in HSE06). Structures were searched with the learned potential PET-MAD, and relaxed on the forces of r²SCAN+rVV10. The search for the tetragonal phase leans against forms in which Hf and Zr lose their eighth bond, so such a form can lie lower. The cell's edges are relaxed and its angles held, but for the monoclinic one. Values in r²SCAN, PBEsol, LDA and HSE06 are each relaxed again in that functional, on its own lattice. Gaps are between the last filled and the first empty level on four k-points that include Γ, after a search for lower electronic states. Optical permittivities and Born charges are by perturbation theory, on k-points that our DFT code refines. The ions' harmonic response, the stiffness and the Berry phases are by finite differences on the k-point (¼, ¼, ¼), and in HSE06 on those four points.", "definitions": "Permittivities are relative and at fixed strain, stiffnesses are at fixed field, and piezoelectric constants are the proper ones. All are those of one domain, with no part from moving walls, hopping defects or a change of phase. Axes 1, 2 and 3 are x, y and z, which lie along or near each cell's a, b and c. In the polar phase a is the long axis, and c points along the polarisation as counted from the fluorite structure. The tetragonal phase has a cell like the fluorite's, and its fourfold axis is that of its largest shift, which is usually a. d33f is along c, with the plane across it clamped. A mean is a third of the trace. The effective polar frequency is that at which one vibration with all the Born charges' strength would give the ions' part of the permittivity. The shifts are means along axis 3, for a field or a strain along it, and linearity is tested only there. Coordinations are Hoppe's effective ones.", "known_errors": ["Mean errors of r²SCAN+rVV10 against measurements at room temperature, with marks that were set beforehand: monoclinic and polar fluorites' static permittivity, 17% on 4 values (mark 25%); bulk yttria-stabilised zirconia's static permittivity, 21% on 4 values (mark 20%) and 44% on 1 change with doping, which misses; doped tetragonal and cubic films' static permittivity, 41% on 6 values (mark 25%), which misses; yttria-stabilised zirconia's optical permittivity, 9% on 1 value (mark 10%).", "For HfO2 and its alloys alone, the sizes were off by these amounts: static permittivity −31 to +145% (8 values).", "For ZrO2 and its alloys alone, the sizes were off by these amounts: static permittivity −11 to +27% (6 values); optical permittivity +9% (1 value).", "Laboratories differ by up to about half on these permittivities. Stiffnesses, piezoelectric constants, strained films and uncompensated vacancies weren't checked against measurements.", "Against denser k-meshes, in one or two doped cells, the semilocal permittivities, stiffnesses and e33 moved by 0.2% at most, and the shears' e by under 2%, but the one k-point splits tetragonal HfO2's two equal principal values by up to 6%.", "In 16 polar cells VASP, along our DFT code's patterns of shifts, differed on average by 2.9% in the ions' part of ε33, 3.7% in e33 and 0.6% in C33.", "In 3 doped hafnias, the standard deviation between two or three quasi-random arrangements was 0 to 2% in the monoclinic phase's mean static permittivity, 1 to 5% in the polar one's, 18 to 39% in the tetragonal one's and 7 to 43% in e33.", "In 5 doped zirconias, the standard deviation between two or three quasi-random arrangements was 0 to 1% in the monoclinic phase's mean static permittivity, 1 to 10% in the polar one's, 2 to 7% in the tetragonal one's and 3 to 32% in e33."], "doubts": ["Some of these results are doubtful; see the notes after them."], "phases": {"polar orthorhombic (Pca2₁)": {"mean_static_permittivity": {"r²SCAN+rVV10": 23.7, "r²SCAN": 24.5, "PBEsol": 25.3, "LDA": 24.1, "HSE06": 23.5}, "static_permittivity_11_22_33": {"r²SCAN+rVV10": [21.0, 24.9, 25.2], "r²SCAN": [21.6, 25.9, 26.0], "PBEsol": [22.5, 26.9, 26.6], "LDA": [21.5, 25.5, 25.4], "HSE06": [20.5, 24.7, 25.3]}, "mean_optical_permittivity": {"r²SCAN+rVV10": 5.02, "r²SCAN": 5.0, "PBEsol": 5.49, "LDA": 5.51, "HSE06": 4.57}, "e33_C_per_m2": {"r²SCAN+rVV10": -1.54, "r²SCAN": -1.38, "PBEsol": -1.44, "LDA": -1.59, "HSE06": -1.36}, "e31_C_per_m2": {"r²SCAN+rVV10": -1.49, "r²SCAN": -1.78, "PBEsol": -1.37, "LDA": -1.05, "HSE06": -1.8}, "e32_C_per_m2": {"r²SCAN+rVV10": -1.56, "r²SCAN": -1.55, "PBEsol": -1.49, "LDA": -1.45, "HSE06": -1.51}, "e15_C_per_m2": {"r²SCAN+rVV10": -0.15, "r²SCAN": -0.22, "PBEsol": -0.12, "LDA": -0.03, "HSE06": -0.25}, "e24_C_per_m2": {"r²SCAN+rVV10": 0.6, "r²SCAN": 0.58, "PBEsol": 0.64, "LDA": 0.68, "HSE06": 0.51}, "d33_pm_per_V": {"r²SCAN+rVV10": -2.5, "r²SCAN": -1.8, "PBEsol": -2.4, "LDA": -3.0, "HSE06": -1.7}, "d31_pm_per_V": {"r²SCAN+rVV10": -2.2, "r²SCAN": -3.7, "PBEsol": -2.0, "LDA": -0.6, "HSE06": -3.9}, "d32_pm_per_V": {"r²SCAN+rVV10": -2.2, "r²SCAN": -2.0, "PBEsol": -2.2, "LDA": -2.2, "HSE06": -1.8}, "d15_pm_per_V": {"r²SCAN+rVV10": -1.7, "r²SCAN": -2.7, "PBEsol": -1.5, "LDA": -0.3, "HSE06": -3.2}, "d24_pm_per_V": {"r²SCAN+rVV10": 6.5, "r²SCAN": 6.5, "PBEsol": 7.5, "LDA": 7.5, "HSE06": 5.5}, "d33f_pm_per_V": {"r²SCAN+rVV10": -3.97, "r²SCAN": -3.51, "PBEsol": -3.83, "LDA": -4.07, "HSE06": -3.35}, "C11_C22_C33_GPa": {"r²SCAN+rVV10": [375, 402, 388], "r²SCAN": [350, 400, 391], "PBEsol": [360, 387, 375], "LDA": [397, 408, 390], "HSE06": [347, 411, 402]}, "C23_C13_C12_GPa": {"r²SCAN+rVV10": [138, 119, 155], "r²SCAN": [136, 109, 143], "PBEsol": [136, 119, 151], "LDA": [146, 136, 170], "HSE06": [138, 105, 141]}, "C44_C55_C66_GPa": {"r²SCAN+rVV10": [92, 85, 125], "r²SCAN": [90, 79, 120], "PBEsol": [85, 78, 118], "LDA": [90, 86, 127], "HSE06": [93, 78, 120]}, "Hill_bulk_and_shear_moduli_GPa": {"r²SCAN+rVV10": [221, 109], "r²SCAN": [212, 106], "PBEsol": [214, 102], "LDA": [233, 108], "HSE06": [213, 107]}, "gap_eV": {"r²SCAN+rVV10": 2.32, "r²SCAN": 2.28, "PBEsol": 2.03, "LDA": 2.09, "HSE06": 4.0}, "lattice_constants_A": {"r²SCAN+rVV10": [5.27, 5.077, 5.102], "r²SCAN": [5.288, 5.089, 5.118], "PBEsol": [5.264, 5.076, 5.099], "LDA": [5.216, 5.038, 5.056], "HSE06": [5.284, 5.088, 5.114]}, "what_explains_them_in_r²SCAN+rVV10": {"volume_per_cation_site_A3": 34.13, "density_g_per_cm3": 10.008, "by_element": {"Ce": {"coordination": 6.8, "bond_A": 2.264, "bader_charge_e": 2.41, "mean_born_charge_e": 5.48, "shift_against_O_pm_per_MV_per_cm": 1.08, "shift_against_O_pm_per_percent_of_strain": -1.56}, "Hf": {"coordination": 6.8, "bond_A": 2.136, "bader_charge_e": 2.73, "mean_born_charge_e": 5.27, "shift_against_O_pm_per_MV_per_cm": 0.81, "shift_against_O_pm_per_percent_of_strain": -1.06}, "O": {"coordination": 3.4, "bond_A": 2.147, "bader_charge_e": -1.35, "mean_born_charge_e": -2.65}}, "largest_shear_stress_that_the_held_shape_leaves_GPa": 0.8, "anions'_mean_polar_shift_A": 0.267, "effective_polar_frequency_per_cm": 292, "ions'_part_of_the_permittivity_33": {"linear": 20.3, "between fields of ±1 MV/cm": 20.3}, "with_the_ions_clamped": {"e33_C_per_m2": 0.62, "C33_GPa": 437}, "ions'_part_of_e33_C_per_m2": {"linear": -2.16, "between strains of ±0.5%": -2.17}}}, "tetragonal (P4₂/nmc)": {"mean_static_permittivity": {"r²SCAN+rVV10": 29.0, "r²SCAN": 30.8, "PBEsol": 30.9, "LDA": 29.0, "HSE06": 30.7}, "static_permittivity's_principal_values": {"r²SCAN+rVV10": [25.4, 30.1, 31.4], "r²SCAN": [26.5, 32.2, 33.8], "PBEsol": [27.3, 32.3, 33.1], "LDA": [25.8, 30.1, 31.0], "HSE06": [26.2, 30.6, 35.3]}, "mean_optical_permittivity": {"r²SCAN+rVV10": 5.08, "r²SCAN": 5.06, "PBEsol": 5.56, "LDA": 5.58, "HSE06": 4.61}, "Hill_bulk_and_shear_moduli_GPa": {"r²SCAN+rVV10": [235, 83]}, "gap_eV": {"r²SCAN+rVV10": 2.27, "r²SCAN": 2.24, "PBEsol": 2.01, "LDA": 2.06, "HSE06": 3.92}, "lattice_constants_A": {"r²SCAN+rVV10": [5.16, 5.123, 5.136], "r²SCAN": [5.176, 5.135, 5.149], "PBEsol": [5.154, 5.119, 5.131], "LDA": [5.108, 5.077, 5.089], "HSE06": [5.172, 5.133, 5.141]}, "share_of_Hf_and_Zr_with_eight_bonds_of_those_that_vacancies_allow": {"r²SCAN+rVV10": 0.32, "r²SCAN": 0.36, "PBEsol": 0.36, "LDA": 0.36, "HSE06": 0.36}, "what_explains_them_in_r²SCAN+rVV10": {"volume_per_cation_site_A3": 33.95, "density_g_per_cm3": 10.061, "by_element": {"Ce": {"coordination": 7.7, "bond_A": 2.311, "bader_charge_e": 2.41, "mean_born_charge_e": 5.3, "shift_against_O_pm_per_MV_per_cm": 1.06}, "Hf": {"coordination": 6.7, "bond_A": 2.137, "bader_charge_e": 2.73, "mean_born_charge_e": 5.3, "shift_against_O_pm_per_MV_per_cm": 1.04}, "O": {"coordination": 3.4, "bond_A": 2.155, "bader_charge_e": -1.35, "mean_born_charge_e": -2.65}}, "largest_shear_stress_that_the_held_shape_leaves_GPa": 0.4, "anions'_mean_tetragonal_shift_along_a_b_c_A": [0.2, 0.14, 0.03], "effective_polar_frequency_per_cm": 257, "ions'_part_of_the_permittivity_33": {"linear": 25.9, "between fields of ±1 MV/cm": 26.0}}}, "monoclinic (P2₁/c)": {"mean_static_permittivity": {"r²SCAN+rVV10": 19.2, "r²SCAN": 19.6, "PBEsol": 20.1, "LDA": 19.2, "HSE06": 18.8}, "static_permittivity's_principal_values": {"r²SCAN+rVV10": [16.1, 19.9, 21.5], "r²SCAN": [16.6, 20.2, 22.1], "PBEsol": [17.0, 20.7, 22.7], "LDA": [16.1, 19.8, 21.7], "HSE06": [16.1, 19.2, 21.0]}, "mean_optical_permittivity": {"r²SCAN+rVV10": 4.85, "r²SCAN": 4.81, "PBEsol": 5.27, "LDA": 5.31, "HSE06": 4.4}, "Hill_bulk_and_shear_moduli_GPa": {"r²SCAN+rVV10": [164, 91]}, "gap_eV": {"r²SCAN+rVV10": 2.34, "r²SCAN": 2.3, "PBEsol": 2.06, "LDA": 2.11, "HSE06": 4.04}, "lattice_constants_A": {"r²SCAN+rVV10": [5.301, 5.14, 5.241], "r²SCAN": [5.352, 5.17, 5.23], "PBEsol": [5.321, 5.151, 5.225], "LDA": [5.256, 5.101, 5.195], "HSE06": [5.359, 5.18, 5.213]}, "what_explains_them_in_r²SCAN+rVV10": {"angles_deg": [90.0, 90.0, 98.9], "volume_per_cation_site_A3": 35.27, "density_g_per_cm3": 9.684, "by_element": {"Ce": {"coordination": 6.7, "bond_A": 2.255, "bader_charge_e": 2.4, "mean_born_charge_e": 5.45, "shift_against_O_pm_per_MV_per_cm": 0.59}, "Hf": {"coordination": 6.7, "bond_A": 2.132, "bader_charge_e": 2.72, "mean_born_charge_e": 5.21, "shift_against_O_pm_per_MV_per_cm": 0.55}, "O": {"coordination": 3.4, "bond_A": 2.145, "bader_charge_e": -1.34, "mean_born_charge_e": -2.62}}, "largest_shear_stress_that_the_held_shape_leaves_GPa": 0.4, "effective_polar_frequency_per_cm": 330, "ions'_part_of_the_permittivity_33": {"linear": 14.9, "between fields of ±1 MV/cm": 14.9}}}}, "changes": {"from": "HfO2 with Ce on 12.5% of the cation sites, stress-free", "the polar phase's mean static permittivity": {"r²SCAN+rVV10": 0.2, "r²SCAN": 0.2, "PBEsol": 0.3, "LDA": 0.3, "HSE06": 0.1, "methods_agree_on_the_sign": "too close to tell"}, "the polar phase's e33, in C/m²": {"r²SCAN+rVV10": 0.03, "r²SCAN": 0.04, "PBEsol": 0.03, "LDA": 0.01, "HSE06": 0.07, "methods_agree_on_the_sign": "too close to tell"}, "the polar phase's d33 with its plane clamped, in pm/V": {"r²SCAN+rVV10": 0.1, "r²SCAN": 0.15, "PBEsol": 0.1, "LDA": 0.05, "HSE06": 0.24, "methods_agree_on_the_sign": "too close to tell"}, "the tetragonal phase's mean static permittivity": {"r²SCAN+rVV10": 2.7, "r²SCAN": 3.4, "PBEsol": 2.4, "LDA": 2.2, "HSE06": 3.8, "methods_agree_on_the_sign": "yes", "note": "In at least one method the other case's tetragonal cell is far from its pure phase."}, "the monoclinic phase's mean static permittivity": {"r²SCAN+rVV10": 0.1, "r²SCAN": 0.0, "PBEsol": 0.0, "LDA": 0.0, "HSE06": 0.1, "methods_agree_on_the_sign": "too close to tell"}}, "r²SCAN+rVV10_structure_of_the_polar_phase": {"cell_A": [[10.54, 0.0, 0.0], [0.0, 10.155, 0.0], [0.0, 0.0, 10.204]], "fractional_positions": {"Ce": "0.9871 0.9959 0.9968; 0.4973 0.5006 0.9964; 0.2395 0.7496 0.9935; 0.2429 0.2563 0.9982", "Hf": "0.9824 0.9926 0.4990; 0.0098 0.7548 0.7434; 0.0148 0.7577 0.2515; 0.9809 0.4888 0.0023; 0.9806 0.4918 0.4994; 0.0130 0.2618 0.7459; 0.0150 0.2624 0.2552; 0.7629 0.9916 0.7463; 0.7656 0.9913 0.2546; 0.7351 0.7618 0.0043; 0.7336 0.7578 0.5007; 0.7657 0.4904 0.7513; 0.7663 0.4919 0.2514; 0.7339 0.2557 0.0006; 0.7316 0.2583 0.4997; 0.4874 0.9914 0.0035; 0.4819 0.9920 0.5002; 0.5166 0.7630 0.7491; 0.5163 0.7613 0.2587; 0.4841 0.4918 0.4997; 0.5161 0.2564 0.7475; 0.5167 0.2570 0.2531; 0.2652 0.9911 0.7456; 0.2656 0.9888 0.2546; 0.2302 0.7580 0.4993; 0.2639 0.4916 0.7415; 0.2653 0.4890 0.2574; 0.2326 0.2576 0.4993", "O": "0.8605 0.8516 0.8687; 0.8810 0.8572 0.6219; 0.8655 0.8557 0.3764; 0.8757 0.8478 0.1298; 0.9255 0.5910 0.8218; 0.8156 0.5926 0.5751; 0.9316 0.5890 0.3221; 0.8105 0.5864 0.0702; 0.8664 0.3534 0.8757; 0.8803 0.3570 0.6244; 0.8639 0.3564 0.3766; 0.8842 0.3554 0.1269; 0.9222 0.0953 0.8074; 0.8126 0.0894 0.5656; 0.9333 0.0903 0.3197; 0.8102 0.0929 0.0780; 0.6172 0.8922 0.8765; 0.6314 0.8932 0.6252; 0.6159 0.8946 0.3788; 0.6353 0.9018 0.1274; 0.6682 0.6475 0.8331; 0.5661 0.6591 0.5743; 0.6835 0.6586 0.3259; 0.5708 0.6739 0.0836; 0.6245 0.3841 0.8688; 0.6325 0.3944 0.6235; 0.6147 0.3940 0.3756; 0.6422 0.3850 0.1306; 0.6762 0.1519 0.8237; 0.5654 0.1578 0.5728; 0.6814 0.1579 0.3246; 0.5615 0.1629 0.0707; 0.3741 0.8686 0.8704; 0.3818 0.8563 0.6245; 0.3643 0.8559 0.3790; 0.3930 0.8588 0.1327; 0.4123 0.6111 0.8213; 0.3141 0.5887 0.5654; 0.4337 0.5919 0.3242; 0.3163 0.5820 0.0836; 0.3729 0.3660 0.8633; 0.3829 0.3557 0.6223; 0.3660 0.3554 0.3788; 0.3863 0.3546 0.1356; 0.4214 0.1032 0.8293; 0.3161 0.0912 0.5718; 0.4326 0.0902 0.3248; 0.3154 0.0755 0.0762; 0.1181 0.8880 0.8625; 0.1314 0.8946 0.6212; 0.1143 0.8933 0.3768; 0.1335 0.8914 0.1339; 0.1696 0.6524 0.8032; 0.0615 0.6608 0.5638; 0.1817 0.6595 0.3210; 0.0565 0.6584 0.0722; 0.1133 0.3973 0.8713; 0.1308 0.3933 0.6235; 0.1153 0.3938 0.3797; 0.1272 0.4050 0.1327; 0.1675 0.1500 0.8146; 0.0634 0.1620 0.5656; 0.1842 0.1604 0.3209; 0.0639 0.1690 0.0813"}}, "notes_on_the_results": {"doubts": ["In every method the tetragonal cell has distorted with the cell's own period, and only 32 to 36% of the Hf and Zr that could have eight bonds keep them. That can halve its permittivity."]}, "run_times": ["one phase's search with PET-MAD, and its r²SCAN+rVV10 relaxations in our DFT code, 6 runs (96 atoms): 156 to 739 s each on 8 vCPUs (AMD EPYC, Intel Xeon).", "r²SCAN+rVV10 relaxations and responses to fields and strains, for 3 phases, in our DFT code (96 atoms): 4,347 s on 16 vCPUs (AMD EPYC).", "the phases relaxed again in r²SCAN, in our DFT code, with steps from PET-MAD (96 atoms): 167 s on 8 vCPUs (AMD EPYC).", "r²SCAN relaxations and responses to fields and strains, for 3 phases, in our DFT code (96 atoms): 1,919 s on 16 vCPUs (AMD EPYC).", "the phases relaxed again in PBEsol, in our DFT code, with steps from PET-MAD (96 atoms): 129 s on 8 vCPUs (AMD EPYC).", "PBEsol relaxations and responses to fields and strains, for 3 phases, in our DFT code (96 atoms): 2,785 s on 16 vCPUs (Intel Xeon).", "the phases relaxed again in LDA, in our DFT code, with steps from PET-MAD (96 atoms): 278 s on 8 vCPUs (AMD EPYC).", "LDA relaxations and responses to fields and strains, for 3 phases, in our DFT code (96 atoms): 2,305 s on 16 vCPUs (AMD EPYC).", "HSE06 relaxations and responses to fields and strains, for 3 phases, in our DFT code (96 atoms): 552 s on one H200."]}